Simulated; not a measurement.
{"formula": "V3(PO4)4", "space_group": "C2/c", "property": "orbital make-up of the electronic states", "method": {"name": "r²SCAN+U+rVV10 (U = 1 eV on V), with Löwdin's projections of the states", "program": "our DFT code", "known_error": "In our tests on eleven compounds of Cr to Ni, VASP's U, which acts on other orbitals than our DFT code's, gave the d states 1 to 9 points more of the valence edge, in one made the lowest empty state another band's, and moved the d states' centre up by up to 0.4 eV and the anion's p down by up to 0.6 in the five where those were compared, while another choice of orbitals often changes a share by 10 to 60% of itself."}, "notes": ["Our DFT code projects the states on free atoms' orbitals, made orthogonal by Löwdin's method, and our own script averages over energy, so counts and shares are approximate.", "A shell's centre is the mean energy of the middle 80% of its filled states, over all its element's atoms, and its marks are the means around their 10% and 90% points. Its count includes its share of the bonds, so a formally empty shell has one too.", "What a shell has below the lowest energy that is counted, as in the 2s bands of N, O and F, is left out, so its count can be short.", "Energies are from the valence-band top, and states are counted down to −12 eV. A shell may have gaps between its marks, so its centre is a mean and needn't be a level. Weight in a distant band can pull a mark far out, and the centre too.", "The U lowers the filled states of the shell that it acts on and raises the empty ones, so these figures depend on its size.", "The shares of the highest filled and the lowest empty state are means over any states that are degenerate with them. Those within 0.3 eV can differ, since a flatter band nearby can outweigh that state.", "The rest of the states lies in shells that aren't named, such as most elements' outer s, or in no orbital, as between the atoms. Most metals' empty p shells aren't projected on, so their neighbours' counts and shares take in part of that weight.", "The remaining notes are on the crystal's structure and ground state.", "r²SCAN+U+rVV10 can choose the wrong magnetic order, or give one to a crystal that really has none.", "A U can give moments to a compound with one d electron that really has none, as it does the metal SrVO₃, and VO₂, whose ions really pair."], "caution": "The crystal's structure or ground state is in some doubt; see the notes after the results.", "structure": {"cell": {"a": 18.607, "b": 6.321, "c": 10.733, "beta": 92.39}, "sites": [["V", "4c", 0.25, 0.25, 0], ["V", "8f", 0.1492, -0.0035, 0.2404], ["P", "8f", 0.0813, 0.1623, 0.9861], ["P", "8f", 0.2008, 0.5042, 0.7493], ["O", "8f", 0.0144, 0.2794, 0.9873], ["O", "8f", 0.0947, 0.0157, 0.1053], ["O", "8f", 0.0928, -0.0133, 0.3741], ["O", "8f", 0.1549, 0.2933, 0.9936], ["O", "8f", 0.155, 0.3109, 0.7271], ["O", "8f", 0.1561, 0.3011, 0.2674], ["O", "8f", 0.2424, 0.0304, 0.138], ["O", "8f", 0.2425, 0.0364, 0.8558]], "relaxed_in": "r²SCAN+U+rVV10 (U = 1 eV on V)", "starting_structure": "a calculated one from the Materials Project"}, "values": {"filled_shells": {"V 3d": {"electrons_per_atom": 2.9, "centre_eV": -3.99, "lower_mark_eV": -7.9, "upper_mark_eV": -0.5}, "P 3p": {"electrons_per_atom": 1.1, "centre_eV": -6.2, "lower_mark_eV": -7.9, "upper_mark_eV": -2.2}, "O 2p": {"electrons_per_atom": 4.9, "centre_eV": -4.24, "lower_mark_eV": -7.9, "upper_mark_eV": -1.6}}, "shares_within_0.3_eV_of_the_valence_band_top_percent": {"V 3d": 56, "O 2p": 41, "P 3p": 1, "the rest": 2}, "shares_within_0.3_eV_of_the_conduction_band_bottom_percent": {"V 3d": 75, "O 2p": 21, "P 3p": 1, "the rest": 3}, "shares_of_the_highest_filled_state_percent": {"V 3d": 53, "O 2p": 44, "the rest": 2}, "shares_of_the_lowest_empty_state_percent": {"V 3d": 81, "O 2p": 14, "P 3p": 2, "the rest": 3}, "other_spins_edge_below_the_valence_band_top_eV": 0.85, "other_spins_edge_above_the_conduction_band_bottom_eV": 0.81, "top_and_bottom_have_opposite_spins": false}, "ground_state": {"method": "r²SCAN+U+rVV10", "program": "our DFT code", "energy_above_hull_meV_per_atom": 123, "magnetic_order": "ferromagnetic", "kind_of_order_is_decided_in_this_method": false}, "notes_on_the_results": {"notes": ["The remaining notes are on the crystal's structure and ground state.", "Another structure of this formula, one from the Materials Project in space group P2_1/c, lies 93 meV per atom below the crystal.", "The magnetic order is undecided, since the lowest states are too close to rank with confidence.", "The electrons with a U may settle in several states, and this is the lowest that a search found in this cell."]}, "run_times": {"this_property": ["Our DFT code, r²SCAN+U+rVV10 single point with density of states (46 atoms, 75 k-points, 600-point k-mesh for the density of states, spin-polarised): 18 min on 16 vCPUs (Intel Xeon)."]}}